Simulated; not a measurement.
{"material": "PbBi₂Te₄ on GaTe", "family": "stacked monolayers of unlike semiconductors", "design": {"first": "GaTe", "second": "PbBi2Te4"}, "what": "The band offsets of one monolayer on another. The barrier for an electron is the second sheet's conduction edge less the first's, and for a hole the first's valence edge less the second's. Where a sheet's two faces are of different elements, the one named last faces the other sheet. A polar sheet's free structure may be given either way up. No sheet's stability was tested. Structures are Cartesian, in Å.", "method": "The programs are VASP 6.6.1 (our patched build r9) and our DFT code, both without spin polarisation. Each free sheet is relaxed in r²SCAN+rVV10 in VASP, within its structure type, after a rough relaxation in PBEsol. Its band edges against the vacuum are from HSE06 in VASP, plus a shift by spin–orbit coupling. Its r²SCAN edges, which are given for comparison, are also VASP's, without the coupling. For GaTe, the spin–orbit shift is from r²SCAN in VASP. For PbBi₂Te₄, the spin–orbit shift is the difference between HSE06's bands with and without the coupling, in our DFT code. That sheet's bands are then interpolated onto a finer k-mesh, with the help of r²SCAN's bands with the coupling, also from our DFT code. A slightly strained common cell gives the spacing, the binding and the dipole that joining makes, which is added to the offsets. The stack is relaxed in r²SCAN+rVV10 in VASP, with no dipole correction, and then in our DFT code, with a dipole correction, to forces of 0.03 eV/Å. Its binding and dipole are from single points in r²SCAN+rVV10 in our DFT code, with a dipole correction and without spin–orbit coupling. The common cell stands for a twisted or incommensurate stack, on which the spacing and binding depend. The sheets' mixing of states and screening of each other are left out, as are excitons, and an alloy is one ordered cell. The check against measurements used only VASP, with spin–orbit shifts from r²SCAN, so the steps in our DFT code are untested against measurement.", "check_against_measurements": {"summary": "No barrier for electrons was scored against a measurement in this family. Five between dichalcogenides of Mo, W or Pt were missed by 0.07 eV on average (Baranowski 2017, Li 2021, Catanzaro 2023, Zhao 2024, Zhang 2025). The one that was found for another sheet, from MoS₂ into BN, is converted from two measurements for holes that disagree (Xing 2020, Huberich 2026), and the calculation is 1.3 eV under their mean. The barrier for holes failed its check, mostly through doubtful measurements that it missed by up to 2.8 eV, as from WSe₂ into SnS₂ (Zribi 2019). It was 0.4 to 0.5 eV too small into BN from three dichalcogenides (Ulstrup 2019, Sushko 2020, Magorrian 2022), and 0.4 too large from MoSe₂ into PbI₂ (Xiao 2020). From WS₂ into GaS it is 0.97 eV, against 0.58 for stoichiometric GaS and 0.92 for a sulphur-poor film (Lu 2021). The least change below is a guess from those misses. No binding energy was checked.", "properties": {"barrier for electrons": {"bar": "unchecked", "least_change_taken_as_resolved": "0.6 eV"}}, "failed": {"barrier for holes": "an error in a change of 1.12 eV, against a bar of 0.35 and 1.07 for predicting no change, mostly through three doubtful measurements among nine"}}, "caution": "Some of these results are doubtful; see the notes after them.", "first": {"name": "GaTe", "formula": "GaTe", "structure_type": "like GaSe, with pairs of bonded cations", "edges_against_the_facing_vacuum_eV": {"r2SCAN": {"valence": -5.518, "conduction": -3.681}, "HSE06": {"valence": -5.756, "conduction": -3.521}, "HSE06_with_spin_orbit_shift": {"valence": -5.625, "conduction": -3.519}}, "edges_in_this_cell's_zone": ["0.13 Å⁻¹ from Γ", "M"], "gap_eV": 2.105, "least_direct_gap_eV": 2.52, "vacuum_rise_from_far_to_facing_side_eV": -0.0, "before_relaxing": {"symbols": ["Te", "Ga", "Ga", "Te"], "cell": [[4.004, 0.0, 0.0], [-2.002, 3.467566, 0.0], [0.0, 0.0, 18.819911]], "positions": [[0.0, 2.31171, 7.0], [0.0, 0.0, 8.189956], [0.0, 0.0, 10.629956], [0.0, 2.31171, 11.819911]]}, "relaxed": {"symbols": ["Te", "Ga", "Ga", "Te"], "cell": [[4.06497, 0.0, 0.0], [-2.032485, 3.520367, 0.0], [0.0, 0.0, 18.949462]], "positions": [[-0.0, 2.346911, 7.0], [-0.0, 0.0, 8.26209], [-0.0, 0.0, 10.687373], [-0.0, 2.346911, 11.949462]]}}, "second": {"name": "PbBi2Te4", "formula": "PbBi2Te4", "structure_type": "seven planes, like GeBi₂Te₄", "edges_against_the_facing_vacuum_eV": {"r2SCAN": {"valence": -5.625, "conduction": -4.274}, "HSE06": {"valence": -5.757, "conduction": -4.276}, "HSE06_with_spin_orbit_shift": {"valence": -5.534, "conduction": -5.085}}, "edges_in_this_cell's_zone": ["0.12 Å⁻¹ from Γ", "Γ"], "gap_eV": 0.449, "least_direct_gap_eV": 0.602, "vacuum_rise_from_far_to_facing_side_eV": 0.0, "before_relaxing": {"symbols": ["Bi", "Te", "Te", "Pb", "Te", "Bi", "Te"], "cell": [[4.467684, -0.0, 0.0], [-2.233842, 3.869128, 0.0], [0.0, 0.0, 25.323528]], "positions": [[0.0, -0.0, 16.65275], [0.0, 2.579418, 14.619537], [2.233842, 1.289709, 18.323528], [2.233842, 1.289709, 12.661764], [0.0, 0.0, 10.703991], [0.0, 2.579418, 8.670778], [2.233842, 1.289709, 7.0]]}, "relaxed": {"symbols": ["Bi", "Te", "Te", "Pb", "Te", "Bi", "Te"], "cell": [[4.429005, 0.0, 0.0], [-2.214503, 3.835631, 0.0], [0.0, 0.0, 25.330709]], "positions": [[2.214503, 3.835631, 16.651741], [0.0, 2.557087, 14.618971], [2.214503, 1.278544, 18.330709], [2.214503, 1.278544, 12.665354], [4.429005, 0.0, 10.711737], [0.0, 2.557087, 8.678968], [2.214503, 1.278544, 7.0]]}}, "alignment": "type I, with both carriers lowest in PbBi₂Te₄", "barriers_from_first_into_second_eV": {"electron": -1.476, "hole": -0.18}, "stack": {"principal_strains": [[-0.0194, -0.0194], [0.0206, 0.0206]], "spacing_A": 3.698, "rigid_binding_meV_per_A2": 12.49, "rise_of_second_sheet_by_the_dipole_eV": 0.09, "before_relaxing": {"symbols": ["Te", "Ga", "Ga", "Te", "Te", "Ga", "Ga", "Te", "Te", "Ga", "Ga", "Te", "Te", "Ga", "Ga", "Te", "Te", "Ga", "Ga", "Te", "Te", "Ga", "Ga", "Te", "Te", "Ga", "Ga", "Te", "Te", "Ga", "Ga", "Te", "Te", "Ga", "Ga", "Te", "Bi", "Te", "Te", "Pb", "Te", "Bi", "Te", "Bi", "Te", "Te", "Pb", "Te", "Bi", "Te", "Bi", "Te", "Te", "Pb", "Te", "Bi", "Te", "Bi", "Te", "Te", "Pb", "Te", "Bi", "Te", "Bi", "Te", "Te", "Pb", "Te", "Bi", "Te", "Bi", "Te", "Te", "Pb", "Te", "Bi", "Te", "Bi", "Te", "Te", "Pb", "Te", "Bi", "Te"], "cell": [[11.958855, 0.0, 0.0], [-5.979428, 10.356672, 0.0], [0.0, 0.0, 33.862171]], "positions": [[-0.0, 2.301482, 7.0], [0.0, 0.0, 8.26209], [0.0, 0.0, 10.687373], [-0.0, 2.301482, 11.949462], [-1.993143, 5.753706, 7.0], [-1.993143, 3.452224, 8.26209], [-1.993143, 3.452224, 10.687373], [-1.993143, 5.753706, 11.949462], [-3.986285, 9.205931, 7.0], [-3.986285, 6.904448, 8.26209], [-3.986285, 6.904448, 10.687373], [-3.986285, 9.205931, 11.949462], [3.986285, 2.301482, 7.0], [3.986285, 0.0, 8.26209], [3.986285, 0.0, 10.687373], [3.986285, 2.301482, 11.949462], [1.993142, 5.753706, 7.0], [1.993142, 3.452224, 8.26209], [1.993142, 3.452224, 10.687373], [1.993142, 5.753706, 11.949462], [-0.0, 9.205931, 7.0], [-0.0, 6.904448, 8.26209], [-0.0, 6.904448, 10.687373], [-0.0, 9.205931, 11.949462], [7.97257, 2.301482, 7.0], [7.97257, 0.0, 8.26209], [7.97257, 0.0, 10.687373], [7.97257, 2.301482, 11.949462], [5.979427, 5.753706, 7.0], [5.979427, 3.452224, 8.26209], [5.979427, 3.452224, 10.687373], [5.979427, 5.753706, 11.949462], [3.986285, 9.205931, 7.0], [3.986285, 6.904448, 8.26209], [3.986285, 6.904448, 10.687373], [3.986285, 9.205931, 11.949462], [3.726815, 3.12905, 17.21043], [6.289427, 3.622224, 19.2432], [4.581019, 5.594923, 15.531462], [4.581019, 5.594923, 21.196817], [2.872611, 7.567623, 23.150434], [6.289427, 3.622224, 25.183203], [4.581019, 5.594923, 26.862171], [-1.398409, 9.047148, 17.21043], [1.164203, 9.540323, 19.2432], [5.435223, 1.15635, 15.531462], [5.435223, 1.15635, 21.196817], [3.726816, 3.129049, 23.150434], [1.164203, 9.540323, 25.183203], [5.435223, 1.15635, 26.862171], [-0.544205, 4.608574, 17.21043], [2.018407, 5.101749, 19.2432], [0.309999, 7.074448, 15.531462], [0.309999, 7.074448, 21.196817], [-1.398408, 9.047148, 23.150434], [2.018407, 5.101749, 25.183203], [0.309999, 7.074448, 26.862171], [0.309999, 0.17, 17.21043], [2.872612, 0.663175, 19.2432], [1.164203, 2.635874, 15.531462], [1.164203, 2.635874, 21.196817], [-0.544204, 4.608574, 23.150434], [2.872612, 0.663175, 25.183203], [1.164203, 2.635874, 26.862171], [7.14363, 6.088099, 17.21043], [-2.252612, 6.581274, 19.2432], [-3.961021, 8.553973, 15.531462], [-3.961021, 8.553973, 21.196817], [0.31, 0.17, 23.150434], [-2.252612, 6.581274, 25.183203], [-3.961021, 8.553973, 26.862171], [7.997834, 1.649525, 17.21043], [10.560447, 2.1427, 19.2432], [8.852038, 4.115399, 15.531462], [8.852038, 4.115399, 21.196817], [7.143631, 6.088098, 23.150434], [10.560447, 2.1427, 25.183203], [8.852038, 4.115399, 26.862171], [2.872611, 7.567623, 17.21043], [5.435223, 8.060798, 19.2432], [3.726815, 10.033497, 15.531462], [3.726815, 10.033497, 21.196817], [7.997835, 1.649525, 23.150434], [5.435223, 8.060798, 25.183203], [3.726815, 10.033497, 26.862171]]}, "relaxed": {"symbols": ["Te", "Ga", "Ga", "Te", "Te", "Ga", "Ga", "Te", "Te", "Ga", "Ga", "Te", "Te", "Ga", "Ga", "Te", "Te", "Ga", "Ga", "Te", "Te", "Ga", "Ga", "Te", "Te", "Ga", "Ga", "Te", "Te", "Ga", "Ga", "Te", "Te", "Ga", "Ga", "Te", "Bi", "Te", "Te", "Pb", "Te", "Bi", "Te", "Bi", "Te", "Te", "Pb", "Te", "Bi", "Te", "Bi", "Te", "Te", "Pb", "Te", "Bi", "Te", "Bi", "Te", "Te", "Pb", "Te", "Bi", "Te", "Bi", "Te", "Te", "Pb", "Te", "Bi", "Te", "Bi", "Te", "Te", "Pb", "Te", "Bi", "Te", "Bi", "Te", "Te", "Pb", "Te", "Bi", "Te"], "cell": [[11.958855, 0.0, 0.0], [-5.979428, 10.356672, 0.0], [0.0, 0.0, 34.034544]], "positions": [[0.051062, 2.374681, 7.106856], [12.019492, 0.059687, 8.365246], [12.017141, 0.060814, 10.775622], [0.030839, 2.346048, 12.095693], [-1.915339, 5.816129, 7.113396], [-1.944049, 3.518989, 8.412752], [9.99842, 3.524737, 10.836879], [-1.925832, 5.821571, 12.15302], [-3.904443, 9.270438, 7.107419], [-3.907779, 6.967683, 8.401114], [-3.899478, 6.970953, 10.821191], [-3.918784, 9.295939, 12.071816], [4.050527, 2.371587, 7.117716], [4.067805, 0.069554, 8.405566], [4.079809, 0.082096, 10.827276], [4.035196, 2.374197, 12.145908], [2.052539, 5.806115, 7.113651], [2.048286, 3.50873, 8.413271], [2.042457, 3.510656, 10.837379], [2.066239, 5.802265, 12.153999], [0.069583, 9.255688, 7.114929], [0.071968, 6.961301, 8.427663], [0.074471, 6.961475, 10.856051], [0.068767, 9.26606, 12.151561], [8.031188, 2.353695, 7.118868], [2.059831, 10.406706, 8.409766], [2.057829, 10.401524, 10.832776], [8.0323, 2.336092, 12.148231], [6.060191, 5.801658, 7.116305], [6.045639, 3.506301, 8.42611], [6.046126, 3.505306, 10.853866], [6.078566, 5.818628, 12.129126], [4.042983, 9.243702, 7.106821], [4.056442, 6.938293, 8.401542], [4.060886, 6.920056, 10.82185], [4.072162, 9.233568, 12.077551], [3.687883, 3.087314, 17.462292], [6.23992, 3.58184, 19.480145], [4.517787, 5.549186, 15.817122], [4.528049, 5.551896, 21.36966], [2.820226, 7.530214, 23.28451], [6.240746, 3.580351, 25.283177], [4.534128, 5.554927, 26.912044], [-1.439996, 9.000345, 17.448974], [1.108114, 9.495907, 19.452795], [5.398, 1.11512, 15.813777], [5.386158, 1.111893, 21.369045], [3.67778, 3.089162, 23.286752], [1.115812, 9.497587, 25.2823], [5.385243, 1.115146, 26.912406], [-0.589539, 4.573777, 17.439918], [1.967486, 5.06716, 19.441598], [0.255279, 7.034814, 15.794078], [0.259327, 7.03279, 21.367361], [-1.452224, 9.000678, 23.284973], [1.968883, 5.059942, 25.281793], [0.260761, 7.033041, 26.913289], [0.262842, 0.132304, 17.470437], [2.826577, 0.616712, 19.452709], [1.15438, 2.596333, 15.83141], [1.11674, 2.592695, 21.366915], [-0.589137, 4.565597, 23.286702], [2.824914, 0.621259, 25.282256], [1.116777, 2.594148, 26.911691], [7.089096, 6.03601, 17.464835], [-2.298856, 6.531468, 19.440494], [-4.020007, 8.482789, 15.846798], [-4.0122, 8.508957, 21.365263], [0.261839, 0.127418, 23.277754], [-2.299597, 6.539361, 25.281963], [-4.010135, 8.512172, 26.910763], [7.945185, 1.621081, 17.465165], [10.519843, 2.107031, 19.449178], [8.799105, 4.073912, 15.810995], [8.801564, 4.073727, 21.369803], [7.094062, 6.045919, 23.283831], [10.512011, 2.102466, 25.281875], [8.804605, 4.07154, 26.912391], [2.813778, 7.522968, 17.448423], [5.378075, 8.019889, 19.44242], [3.665042, 10.025816, 15.845452], [3.674578, 9.993882, 21.365449], [7.949721, 1.606303, 23.286389], [5.38595, 8.018549, 25.282375], [3.67802, 9.991686, 26.911121]]}}, "notes_on_the_results": {"warnings": ["One barrier is too near zero for this method to settle the type of alignment."]}, "run_times": ["HSE06 bands of a free sheet in our DFT code, on 12×12 k-points (7 atoms): 84 s on 16 vCPUs (Intel Xeon).", "HSE06 bands of a free sheet with spin–orbit coupling in our DFT code, on 12×12 k-points (7 atoms): 1,118 s on 16 vCPUs (Intel Xeon).", "r²SCAN bands of a free sheet with spin–orbit coupling in our DFT code, on 24×24 k-points (7 atoms): 52 s on 16 vCPUs (Intel Xeon).", "relaxation in r²SCAN+rVV10, in our DFT code (85 atoms): 94 s on 16 vCPUs (AMD EPYC).", "single point in r²SCAN+rVV10, in our DFT code, 3 runs (36 to 85 atoms): 18 to 66 s each on 16 vCPUs (AMD EPYC, Intel Xeon)."]}